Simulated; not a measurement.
{"property": "core-level binding energies and their shifts (XPS)", "surface": "bare Ru(0001)", "species": "acetone (acetone), adsorbed whole. 1 of its C is bonded to 1 Ru of the surface; its O is bonded to 3 Ru of the surface.", "structure_from": "r²SCAN+rVV10 in our DFT code relaxed it, after a search with a learned potential. It's the lowest structure found in which the adsorbate stays whole, and its reactions, which may lead lower, weren't searched for. In that functional it lies at -1.29 eV from the clean slab and the free adsorbate.", "series": ["Core levels after adsorption of aldehydes and ketones on bare Ru(0001), changing the groups on the carbonyl", "Core levels after adsorption of acetone on the close-packed faces of bare metals, changing the metal", "Core levels after adsorption of acetone on the metals, nitrides and oxides that meet in selective deposition, changing the surface", "Core levels after adsorption of acetone on Ru(0001), changing how the surface is ended"], "slab": "The slab was cut from the bulk crystal, with 4 atomic layers. The lowest 2 are held at the bulk's places. Here its cell has 64 Ru, 3 C, O and 6 H in all, on 1.01 nm², which makes 0.99 of the added species per nm².", "definition": "A binding energy is the energy that takes one electron out of that atom's core shell, with the other electrons relaxed and the nuclei held, as in the main line of an X-ray photoelectron spectrum (XPS). It counts from the Fermi level. For a shift from a gas, the clean face's work function is added. A shift is this line less the other, so that a positive one is a higher binding energy. Its initial-state part is the change in the depth of the shell's Kohn–Sham level without a hole, and its final-state part is the rest, which is negative where the hole is better screened. Satellites, multiplets and vibrations are left out.", "method": "Plane-wave PAW DFT in VASP 6.6.1, in r²SCAN, RPBE and PBEsol, all on that one structure, with a cutoff of 450 eV, real-space projectors, Gaussian smearing of 0.15 eV, a shifted 3×3 mesh, and the Coulomb kernel cut off across the vacuum. The PAW files are Ru, C, O and H. Each energy is the difference of two self-consistent total energies, with and without the hole (ΔSCF). The hole is spherical and has no spin, and the rest of the core is frozen. The runs have no spin. The electron goes to the Fermi level. Our own classical correction, for a charge and its mirror image with the calculated dipole, takes out the repulsion of the hole's periodic images. Charges are Bader's, from critic2, and count the hole's own. They're only a rough guide to a shift, since a hole makes its atom's basin swell, and the border between two atoms of one element moves easily. So a species' gain of Bader electrons overstates what the hole draws from the slab, most of all where its atom is bonded to the surface. A bond here is a distance within about 0.4 Å of the sum of two covalent radii.", "scale": "The calculation gives only differences, so each functional is made to match one measured line of each element, which no shift depends on: O 1s at 539.9 eV in H2O gas (as given by Ozaki et al., 2016); C 1s at 290.84 eV in CH4 gas (as given by Wang and Chong, 2025); Ru 3d5/2 at 280 eV from the Fermi level in ruthenium (as given by the X-Ray Data Booklet).", "known_errors": "Our lab check was on faces of metals, clean and with atoms or small molecules. r²SCAN missed 19 measured shifts of the substrate's own top atoms by 0.07 eV on average, or 20% of their mean size (RPBE by 0.06 eV and PBEsol by 0.06 eV), and by 0.1 at most, and had the right sign in 15 of the 15 of 0.2 eV or more. It missed 34 binding energies by 0.20 eV on average, or 0.05% (RPBE by 0.26 eV and PBEsol by 0.27 eV), and by 0.7 at most. In a change of those from one species or surface to another it missed by 0.29 eV, or 23% of the changes' mean size. That met our own marks. On the molecules by which we chose the PAW files, r²SCAN's shifts differed on average from those of all-electron PySCF, whose whole core relaxes, by 0.03 eV for O (2%; 8 molecules; 0.05 eV in the final-state part alone), 0.05 eV for C (1%; 10 molecules; 0.03 eV in the final-state part alone) and 0.34 eV for Ru (5%; 3 molecules; 0.07 eV in the final-state part alone). In tests on Al, Cu or Ru, a line moved by 0.02 eV on average and 0.07 at most with the holes twice as far apart, at the same coverage (6 holes, in PBEsol); by 0.01 eV on average and 0.02 at most with a finer k-mesh (6 holes, in PBEsol); by 0.04 eV on average and 0.14 at most with a cutoff of 600 eV and exact projectors (6 holes, in r²SCAN). At the top of a tall species the holes' distance moved one by 0.11 eV. No thicker slab of a metal was tested. No shift of a surface species from a free molecule was checked against measurements, and such a one also has the error of the face's vacuum level. The lines are for this coverage, and include the field of the species in the other cells. In three PBEsol tests outside metals, a quarter of the coverage moved a line by 0.14 to 0.37 eV, or 14 to 27% of the species' change to the vacuum level. A line also depends on its structure: bonds 0.02 Å shorter moved one molecule's Hf 4f by 0.22 eV.", "substrate": {"about": "Its own lines are of a hole in a supercell of 96 atoms of the bulk crystal, at the slab's calculated lattice. The scales' crystals have lattices of their own, so even a pure metal's line can differ a little from the one that sets its scale.", "binding_energy_eV": {"Ru 3d5/2": {"r²SCAN": 279.99, "RPBE": 280.0, "PBEsol": 279.99}}, "clean_face's_work_function_eV": {"r²SCAN": 5.05, "RPBE": 4.87, "PBEsol": 5.17}, "work_function_with_the_species_in_r²SCAN_eV": 4.3}, "lines": [{"line": "O 1s", "atom": "O1", "which_is": "O in acetone, bonded to C, and to 3 Ru of the surface", "atoms_like_it_with_itself": 1, "bond_lengths_ang": {"C": [1.4], "surface Ru": [2.13, 2.19, 2.2]}, "height_over_the_clean_face's_outermost_heavy_atom_ang": 1.5, "binding_energy_eV": {"r²SCAN": 531.54, "RPBE": 531.57, "PBEsol": 531.79}, "shifts": [{"from": "free acetone's O bonded to C", "eV": {"r²SCAN": -1.19, "RPBE": -1.31, "PBEsol": -0.93}, "initial-state_part_in_r²SCAN_eV": 3.12, "final-state_part_in_r²SCAN_eV": -4.31}], "in_r²SCAN": {"bader_charge_without_and_with_the_hole_e": [-1.04, -0.71], "species'_gain_of_bader_electrons_with_the_hole": 0.75, "correction_for_the_hole's_images_already_included_eV": 0.0}}, {"line": "C 1s", "atom": "C2", "which_is": "C in acetone, bonded to O and 2 C, and to Ru of the surface", "atoms_like_it_with_itself": 1, "bond_lengths_ang": {"O": [1.4], "C": [1.5, 1.5], "surface Ru": [2.12]}, "height_over_the_clean_face's_outermost_heavy_atom_ang": 2.2, "binding_energy_eV": {"r²SCAN": 285.19, "RPBE": 285.19, "PBEsol": 285.35}, "shifts": [{"from": "free acetone's C bonded to O and 2 C", "eV": {"r²SCAN": -3.47, "RPBE": -3.44, "PBEsol": -3.17}, "initial-state_part_in_r²SCAN_eV": 0.71, "final-state_part_in_r²SCAN_eV": -4.18}], "in_r²SCAN": {"bader_charge_without_and_with_the_hole_e": [0.36, -0.56], "species'_gain_of_bader_electrons_with_the_hole": 0.86, "correction_for_the_hole's_images_already_included_eV": -0.01}}, {"line": "C 1s", "atom": "C3", "which_is": "C in acetone, bonded to 3 H and C", "atoms_like_it_with_itself": 2, "bond_lengths_ang": {"H": [1.09, 1.1, 1.1], "C": [1.5]}, "height_over_the_clean_face's_outermost_heavy_atom_ang": 2.9, "binding_energy_eV": {"r²SCAN": 284.41, "RPBE": 284.42, "PBEsol": 284.35}, "shifts": [{"from": "free acetone's C bonded to 3 H and C", "eV": {"r²SCAN": -1.67, "RPBE": -1.78, "PBEsol": -1.61}, "initial-state_part_in_r²SCAN_eV": 0.96, "final-state_part_in_r²SCAN_eV": -2.63}], "in_r²SCAN": {"bader_charge_without_and_with_the_hole_e": [0.03, -1.12], "species'_gain_of_bader_electrons_with_the_hole": 0.54, "correction_for_the_hole's_images_already_included_eV": -0.05}}, {"line": "Ru 3d5/2", "atom": "Ru4", "which_is": "surface Ru bonded to 9 Ru, and to C and O of the species", "atoms_like_it_with_itself": 1, "bond_lengths_ang": {"Ru": "2.61 to 2.78", "species C": [2.12], "species O": [2.13]}, "height_over_the_clean_face's_outermost_heavy_atom_ang": 0.1, "binding_energy_eV": {"r²SCAN": 279.87, "RPBE": 279.87, "PBEsol": 279.87}, "shifts": [{"from": "the substrate's own line", "eV": {"r²SCAN": -0.13, "RPBE": -0.12, "PBEsol": -0.12}, "initial-state_part_in_r²SCAN_eV": -0.1, "final-state_part_in_r²SCAN_eV": -0.03}], "in_r²SCAN": {"bader_charge_without_and_with_the_hole_e": [0.15, -0.16], "correction_for_the_hole's_images_already_included_eV": 0.0}}, {"line": "Ru 3d5/2", "atom": "Ru5", "which_is": "surface Ru bonded to 9 Ru, and to O of the species", "atoms_like_it_with_itself": 2, "bond_lengths_ang": {"Ru": "2.57 to 2.78", "species O": [2.2]}, "height_over_the_clean_face's_outermost_heavy_atom_ang": 0.0, "binding_energy_eV": {"r²SCAN": 279.72, "RPBE": 279.72, "PBEsol": 279.75}, "shifts": [{"from": "the substrate's own line", "eV": {"r²SCAN": -0.28, "RPBE": -0.28, "PBEsol": -0.24}, "initial-state_part_in_r²SCAN_eV": -0.17, "final-state_part_in_r²SCAN_eV": -0.11}], "in_r²SCAN": {"bader_charge_without_and_with_the_hole_e": [0.11, -0.17], "correction_for_the_hole's_images_already_included_eV": 0.0}}], "agreement_of_the_functionals": {"shifts_whose_sign_they_agree_on": 5, "shifts_whose_sign_they_disagree_on": 0, "their_mean_span": "0.18 eV, or 13% of the shifts' mean size"}, "clean_face's_top_atoms'_binding_energies_in_r²SCAN_eV": ["Ru bonded to 9 Ru, 0.0 Å deep: 279.65", "Ru bonded to 12 Ru, 2.0 Å deep: 280.16"], "structure": {"about": "In Å, with z along the outward normal. The atoms with lines are numbered, and the rest of the species and the slab's nearest atoms follow.", "cell_ang": [[10.788, 0.0, 0.0], [-5.394, 9.343, 0.0], [0.0, 0.0, 21.0]], "atoms": ["O1 0.00 0.00 0.00", "C2 -0.01 1.24 0.65", "C3 -1.27 1.50 1.41", "Ru4 -0.01 1.58 -1.44", "Ru5 -1.40 -0.83 -1.49", "C 1.26 1.52 1.41", "H 1.34 2.59 1.62", "H 1.27 0.97 2.35", "H 2.15 1.21 0.84", "H -1.27 0.95 2.36", "H -2.16 1.18 0.85", "H -1.37 2.57 1.63", "Ru 1.38 -0.83 -1.49", "Ru 2.73 1.56 -1.53", "Ru -2.74 1.56 -1.53", "Ru -2.69 -0.03 -3.56", "Ru -1.36 -2.36 -3.56", "Ru -1.34 2.31 -3.57", "Ru 1.33 2.31 -3.56", "Ru -2.70 -3.12 -1.52", "Ru 0.00 -0.04 -3.61", "Ru -4.05 -0.80 -1.52", "Ru -1.36 3.89 -1.52", "Ru 1.35 3.89 -1.52", "Ru -0.01 -3.18 -1.53"]}, "run_times": ["the ground state of a slab in VASP, in PBEsol and then RPBE and then r²SCAN (74 atoms): 1,512 s on 16 vCPUs (AMD EPYC).", "a core hole of a slab in VASP, in PBEsol and then RPBE and then r²SCAN, 5 runs (74 atoms): 1,476 to 2,601 s each on 16 vCPUs (AMD EPYC)."]}